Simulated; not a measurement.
{"series": "Capture at the (+3/+2) level of F_O in monoclinic HfO₂, alone and with a neighbouring defect", "what_changes": "the neighbour", "about": "These values are gathered from the members' own records, and the series may have further members that aren't given here. A pair of members is compared in the methods that have both. The methods disagree on it if two put it in opposite orders, each by more than any stated margin, and it's otherwise too close to tell if one is within that margin. Signs are counted likewise. A percentage is null where the mean size is within the margin. Agreement between methods doesn't show that they're right.", "quantities": [{"quantity": "the level above the valence band, in eV", "methods_and_checks": ["DFT, in supercells of 120 to 224 sites, with the screened hybrid HSE06, r²SCAN with 1/ε∞ of exact exchange (DD-r²SCAN), the middle-range hybrid HISS and plain r²SCAN. Each has its own band edges and its own curves, along the line between the two charges' minima. A small v is a vacancy. HSE06's levels passed their lab check, missing 55 measured ones, mostly in Si, Ge and GaN, by 0.13 eV on average (10% of the gap), while HISS's and r²SCAN's failed it. HSE06's differences within a host missed by 0.14 eV, nearly their own mean size, its only three in oxides were about 0.4 eV too shallow, and no gate oxide or silicon nitride was checked."], "members": [{"member": "F_O–v_O", "note": "It lies on site 2 of O's 2 kinds (3 Hf at a mean 2.08 Å in the crystal) and site 2 of O's 2 kinds (3 Hf at a mean 2.08 Å in the crystal). Its own record has further notes.", "HSE06": 3.5, "DD-r²SCAN": 3.91, "HISS": 4.09, "r²SCAN": 2.7}, {"member": "C_O–F_O", "note": "It lies on site 2 of O's 2 kinds (3 Hf at a mean 2.08 Å in the crystal) and site 2 of O's 2 kinds (3 Hf at a mean 2.08 Å in the crystal). +3 is never the stable charge. Its own record has further notes. In C_O–F_O(+3), C has left its site.", "HSE06": 2.45, "DD-r²SCAN": 2.94, "HISS": 3.04, "r²SCAN": 1.7}, {"member": "F_O–N_i", "note": "It lies on site 2 of O's 2 kinds (3 Hf at a mean 2.08 Å in the crystal). Its own record has further notes.", "HSE06": 1.88, "DD-r²SCAN": 2.35, "HISS": 2.49, "r²SCAN": 1.05}, {"member": "F_O–S_O", "note": "It lies on site 2 of O's 2 kinds (3 Hf at a mean 2.08 Å in the crystal) and site 2 of O's 2 kinds (3 Hf at a mean 2.08 Å in the crystal). +2 is never the stable charge. Its own record has further notes. In F_O–S_O(+3), S has left its site. In F_O–S_O(+2), S has left its site.", "HSE06": 2.31, "DD-r²SCAN": 2.65, "HISS": 2.93, "r²SCAN": 1.36}], "agreement": {"margin": 0.03, "all methods": {"on_each_member's_sign": {"agree": 4, "disagree": 0}, "on_each_pair's_order": {"agree": 6, "disagree": 0}}, "DD-r²SCAN against HSE06": {"on_each_member's_sign": {"agree": 4, "disagree": 0}, "on_each_pair's_order": {"agree": 6, "disagree": 0}, "mean_difference": 0.427, "mean_absolute_difference_as_percent_of_the_mean_size": 16.9, "mean_absolute_difference_in_changes_between_members_as_percent_of_their_mean_size": 10.2}, "HISS against HSE06": {"on_each_member's_sign": {"agree": 4, "disagree": 0}, "on_each_pair's_order": {"agree": 6, "disagree": 0}, "mean_difference": 0.603, "mean_absolute_difference_as_percent_of_the_mean_size": 23.8, "mean_absolute_difference_in_changes_between_members_as_percent_of_their_mean_size": 2.2}, "r²SCAN against HSE06": {"on_each_member's_sign": {"agree": 4, "disagree": 0}, "on_each_pair's_order": {"agree": 6, "disagree": 0}, "mean_difference": -0.833, "mean_absolute_difference_as_percent_of_the_mean_size": 32.8, "mean_absolute_difference_in_changes_between_members_as_percent_of_their_mean_size": 12.6}}}, {"quantity": "the mean of the two charges' relaxation energies, in eV", "methods_and_checks": ["DFT, in supercells of 120 to 224 sites, with the screened hybrid HSE06, r²SCAN with 1/ε∞ of exact exchange (DD-r²SCAN), the middle-range hybrid HISS and plain r²SCAN. Each has its own band edges and its own curves, along the line between the two charges' minima. A small v is a vacancy. These missed their lab check: 20 in HSE06, mostly in GaN, were too large by 0.17 eV on average (53% of their mean), as an offset and not a factor, though changes within a host were good to 28%."], "members": [{"member": "F_O–v_O", "note": "It lies on site 2 of O's 2 kinds (3 Hf at a mean 2.08 Å in the crystal) and site 2 of O's 2 kinds (3 Hf at a mean 2.08 Å in the crystal). Its own record has further notes.", "HSE06": 1.31, "DD-r²SCAN": 1.35, "HISS": 1.4, "r²SCAN": 1.23}, {"member": "C_O–F_O", "note": "It lies on site 2 of O's 2 kinds (3 Hf at a mean 2.08 Å in the crystal) and site 2 of O's 2 kinds (3 Hf at a mean 2.08 Å in the crystal). +3 is never the stable charge. Its own record has further notes. In C_O–F_O(+3), C has left its site.", "HSE06": 1.15, "DD-r²SCAN": 1.18, "HISS": 1.23}, {"member": "F_O–N_i", "note": "It lies on site 2 of O's 2 kinds (3 Hf at a mean 2.08 Å in the crystal). Its own record has further notes. r²SCAN's rests on an extended curve.", "HSE06": 1.95, "DD-r²SCAN": 2.02, "HISS": 2.07, "r²SCAN": 1.84}, {"member": "F_O–S_O", "note": "It lies on site 2 of O's 2 kinds (3 Hf at a mean 2.08 Å in the crystal) and site 2 of O's 2 kinds (3 Hf at a mean 2.08 Å in the crystal). +2 is never the stable charge. Its own record has further notes. In F_O–S_O(+3), S has left its site. In F_O–S_O(+2), S has left its site.", "HSE06": 2.37, "DD-r²SCAN": 2.47, "HISS": 2.62, "r²SCAN": 2.13}]}, {"quantity": "the classical barrier to capturing an electron, in eV, where the level is in the gap and the curves give one under 2.5", "methods_and_checks": ["DFT, in supercells of 120 to 224 sites, with the screened hybrid HSE06, r²SCAN with 1/ε∞ of exact exchange (DD-r²SCAN), the middle-range hybrid HISS and plain r²SCAN. Each has its own band edges and its own curves, along the line between the two charges' minima. A small v is a vacancy. These missed their lab check: half of 16 in HSE06 were 0.12 to 2.3 eV where the measured activation energy is under 0.09, so a high one doesn't show that the real capture is slow."], "members": [{"member": "F_O–v_O", "note": "It lies on site 2 of O's 2 kinds (3 Hf at a mean 2.08 Å in the crystal) and site 2 of O's 2 kinds (3 Hf at a mean 2.08 Å in the crystal). Its own record has further notes. DD-r²SCAN's, HISS's and r²SCAN's rest on an extended curve."}, {"member": "C_O–F_O", "note": "It lies on site 2 of O's 2 kinds (3 Hf at a mean 2.08 Å in the crystal) and site 2 of O's 2 kinds (3 Hf at a mean 2.08 Å in the crystal). +3 is never the stable charge. Its own record has further notes. In C_O–F_O(+3), C has left its site. HSE06's, DD-r²SCAN's and HISS's rest on an extended curve."}, {"member": "F_O–N_i", "note": "It lies on site 2 of O's 2 kinds (3 Hf at a mean 2.08 Å in the crystal). Its own record has further notes. HSE06's is not found, as the level stops moving."}, {"member": "F_O–S_O", "note": "It lies on site 2 of O's 2 kinds (3 Hf at a mean 2.08 Å in the crystal) and site 2 of O's 2 kinds (3 Hf at a mean 2.08 Å in the crystal). +2 is never the stable charge. Its own record has further notes. In F_O–S_O(+3), S has left its site. In F_O–S_O(+2), S has left its site. HSE06's is 0.2 to 0.4, by where the extension begins. r²SCAN's rests on an extended curve."}]}, {"quantity": "the classical barrier to capturing a hole, in eV, where the level is in the gap and the curves give one under 2.5", "methods_and_checks": ["DFT, in supercells of 120 to 224 sites, with the screened hybrid HSE06, r²SCAN with 1/ε∞ of exact exchange (DD-r²SCAN), the middle-range hybrid HISS and plain r²SCAN. Each has its own band edges and its own curves, along the line between the two charges' minima. A small v is a vacancy. These missed their lab check: half of 16 in HSE06 were 0.12 to 2.3 eV where the measured activation energy is under 0.09, so a high one doesn't show that the real capture is slow."], "members": [{"member": "F_O–v_O", "note": "It lies on site 2 of O's 2 kinds (3 Hf at a mean 2.08 Å in the crystal) and site 2 of O's 2 kinds (3 Hf at a mean 2.08 Å in the crystal). Its own record has further notes."}, {"member": "C_O–F_O", "note": "It lies on site 2 of O's 2 kinds (3 Hf at a mean 2.08 Å in the crystal) and site 2 of O's 2 kinds (3 Hf at a mean 2.08 Å in the crystal). +3 is never the stable charge. Its own record has further notes. In C_O–F_O(+3), C has left its site.", "r²SCAN": 0.08}, {"member": "F_O–N_i", "note": "It lies on site 2 of O's 2 kinds (3 Hf at a mean 2.08 Å in the crystal). Its own record has further notes. r²SCAN's rests on an extended curve.", "HSE06": 0.0, "DD-r²SCAN": 0.03, "HISS": 0.04, "r²SCAN": 0.08}, {"member": "F_O–S_O", "note": "It lies on site 2 of O's 2 kinds (3 Hf at a mean 2.08 Å in the crystal) and site 2 of O's 2 kinds (3 Hf at a mean 2.08 Å in the crystal). +2 is never the stable charge. Its own record has further notes. In F_O–S_O(+3), S has left its site. In F_O–S_O(+2), S has left its site.", "HSE06": 0.0, "DD-r²SCAN": 0.0, "HISS": 0.0}]}]}